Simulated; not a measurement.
{"material": "Mg(0001) on Nb₂C(0001) (anti-CdI₂ structure)", "family": "metal films on conducting carbides and nitrides", "design": {"metal": "Mg(0001)", "substrate": "Nb2C(0001)"}, "interface": "Mg(0001) on Nb₂C(0001) (anti-CdI₂ structure)", "metal_structure": "hcp", "model": "A clean film on a clean face, at 0 K. It is strained to a common cell with at least six of its atoms to a layer, and never to a smaller one or a multiple of that, even where the two lattices match, so it usually meets the face at many different sites. The work of adhesion is the work to part them, or twice the metal's surface energy if that is less. The contact angle follows from it by the Young–Dupré equation.", "method": "r²SCAN+rVV10 with PAW at 450 eV, in the DFT code. The learned potential PET-MAD searched for the face's reconstruction and the film's placing, and DFT relaxed the lowest that it found, with the ceramic's lower half held and the film's outer layers rigid. There is no dipole correction. Each material's crystal and surface energy, and an insulator's band edges, were calculated once beforehand, and aren't among this design's timed runs.", "check_against_measurements": {"summary": "The work of adhesion was compared with published wetting, mostly read at second hand (Samsonov 1980, Xiao 1996, Nicholas 1998, Frage 2002, and others). Nearly all is of liquid drops, whose works were divided by 0.78, the median ratio of the liquids' measured tensions to the calculated surface energies. Only six pairs on these crystals were scored, too few for a verdict. Changes between Ag, Cu, Co and Ni on TiN were 0.89 J/m² off, against 1.68 for predicting none. The one change of substrate was 2.7 J/m² off, against a single doubtful angle for Co on ZrN, so the least change is supported only for a change of metal. On TiN and TiC, Ag, Cu, Co and Sn came out 0.5 to 1.2 J/m² too high. Pairs that reacted in the laboratory or were disputed were left out, though some are allowed here, such as Co on TiC. The angle was not scored, and the height is unchecked. Those six are all on the rock salt structure. Two that were found later, Cu on Mo₂C and Ag on Ti₂SnC, were missed by 0.1 and 0.2 J/m². The second was calculated to wet fully, so its value is just twice silver's surface energy. The other structures are unchecked, as are films of Sb, Bi and compounds.", "properties": {"work of adhesion": {"bar": "missed, with an error in a change of 1.30 J/m² where at most 0.45 was allowed, on 4 independent changes where 8 were needed", "least_change_taken_as_resolved": "1.5 J/m²"}}}, "caution": "Some of these results are doubtful; see the notes after them.", "work_of_adhesion_J_per_m2": 1.33, "work_to_part_J_per_m2": 2.98, "work_to_part_before_sides_relax_J_per_m2": 3.2, "work_to_part_by_PET_MAD_J_per_m2": 2.99, "given_back_as_sides_relax_J_per_m2": {"film": 0.22, "ceramic": 0.01}, "contact_angle_degrees": 0, "metal_surface_energy_J_per_m2": 0.66, "ceramic_surface_energy_mean_of_both_faces_J_per_m2": 2.88, "first_layer_above_highest_ceramic_atom_angstrom": 2.46, "first_layer_to_nearest_ceramic_atom": {"Mg–Nb": {"least_angstrom": 2.99, "mean_angstrom": 3.03, "film_atoms": 7, "film_atoms_near_the_least": 7, "near_means_within_angstrom": 0.35}, "Mg–C": {"least_angstrom": 4.04, "mean_angstrom": 4.08, "film_atoms": 7, "film_atoms_near_the_least": 7, "near_means_within_angstrom": 0.35}}, "in_the_top_angstrom_of_a_cell_of_the_bare_face": "1 Nb", "area_angstrom2": 59.3, "film_principal_strains": [-0.0179, -0.0179], "angle_as_laid_between_film_shortest_in_plane_bond_and_face_shortest_repeat_degrees": 21.8, "k_mesh": [4, 4, 1], "crystals": ["Nb₂C is indexed in P-3m1, with a = 3.127 Å, c = 4.972 Å, as DFT relaxed it. It started from the Materials Project's entry mp-2318, which PET-MAD relaxed first."], "structure_relaxed_by_PET_MAD": {"cell_angstrom": [[-6.254, -5.416, 0.0], [1.563, -8.124, 0.0], [0.0, 0.0, 28.818]], "elements": ["Nb", "Nb", "Nb", "Nb", "Nb", "Nb", "Nb", "C", "C", "C", "C", "C", "C", "C", "Nb", "Nb", "Nb", "Nb", "Nb", "Nb", "Nb", "Nb", "Nb", "Nb", "Nb", "Nb", "Nb", "Nb", "C", "C", "C", "C", "C", "C", "C", "Nb", "Nb", "Nb", "Nb", "Nb", "Nb", "Nb", "Mg", "Mg", "Mg", "Mg", "Mg", "Mg", "Mg", "Mg", "Mg", "Mg", "Mg", "Mg", "Mg", "Mg", "Mg", "Mg", "Mg", "Mg", "Mg", "Mg", "Mg", "Mg", "Mg", "Mg", "Mg", "Mg", "Mg", "Mg"], "positions_angstrom": [[-1.564, -9.929, 5.5], [-3.127, -7.221, 5.5], [-0.0, -7.221, 5.5], [-1.564, -4.513, 5.5], [-4.69, -9.929, 5.5], [-0.0, -1.805, 5.5], [-4.69, -4.513, 5.5], [-3.127, -10.832, 6.696], [-4.69, -8.124, 6.696], [-1.563, -8.124, 6.696], [-3.127, -5.416, 6.696], [0.0, -5.416, 6.696], [-1.563, -2.708, 6.696], [-4.69, -13.54, 6.696], [-3.127, -9.027, 7.938], [-4.69, -6.319, 7.938], [-1.564, -6.319, 7.938], [-3.127, -3.611, 7.938], [0.0, -3.611, 7.938], [0.0, -9.027, 7.938], [-4.69, -11.735, 7.938], [-1.554, -9.926, 10.485], [-3.12, -7.218, 10.484], [0.008, -7.217, 10.485], [-1.556, -4.508, 10.486], [-4.682, -9.926, 10.485], [0.006, -1.803, 10.485], [-4.684, -4.511, 10.485], [-3.119, -10.829, 11.719], [-4.683, -8.126, 11.718], [-1.553, -8.119, 11.717], [-3.123, -5.413, 11.717], [0.006, -5.414, 11.72], [-1.556, -2.706, 11.726], [-6.246, -5.415, 11.72], [-3.11, -9.02, 12.952], [-4.683, -6.327, 12.953], [-1.564, -6.312, 12.953], [-3.123, -3.611, 12.959], [0.011, -3.611, 12.961], [0.008, -9.02, 12.96], [-4.682, -11.733, 12.952], [-4.736, -20.678, 15.354], [-1.548, -15.351, 15.386], [-4.71, -15.337, 15.388], [-6.226, -18.033, 15.387], [-3.157, -12.726, 15.348], [-6.224, -23.51, 15.386], [-3.018, -18.036, 15.347], [-3.836, -18.265, 18.17], [-6.644, -19.439, 18.079], [-3.256, -15.108, 18.079], [-6.202, -16.29, 18.066], [-2.819, -11.943, 18.168], [-4.115, -21.392, 18.155], [-0.893, -17.035, 18.085], [-4.854, -19.649, 20.755], [-1.504, -15.394, 20.755], [-4.408, -16.554, 20.755], [-7.311, -17.715, 20.755], [-3.961, -13.459, 20.755], [-5.301, -22.744, 20.755], [-1.951, -18.488, 20.755], [-3.738, -18.231, 23.318], [-6.641, -19.391, 23.318], [-3.291, -15.136, 23.318], [-6.194, -16.296, 23.318], [-2.844, -12.041, 23.318], [-4.184, -21.326, 23.318], [-0.834, -17.07, 23.318]]}, "structure_relaxed_by_DFT": {"cell_angstrom": [[-6.254, -5.416, 0.0], [1.563, -8.124, 0.0], [0.0, 0.0, 28.818]], "elements": ["Nb", "Nb", "Nb", "Nb", "Nb", "Nb", "Nb", "C", "C", "C", "C", "C", "C", "C", "Nb", "Nb", "Nb", "Nb", "Nb", "Nb", "Nb", "Nb", "Nb", "Nb", "Nb", "Nb", "Nb", "Nb", "C", "C", "C", "C", "C", "C", "C", "Nb", "Nb", "Nb", "Nb", "Nb", "Nb", "Nb", "Mg", "Mg", "Mg", "Mg", "Mg", "Mg", "Mg", "Mg", "Mg", "Mg", "Mg", "Mg", "Mg", "Mg", "Mg", "Mg", "Mg", "Mg", "Mg", "Mg", "Mg", "Mg", "Mg", "Mg", "Mg", "Mg", "Mg", "Mg"], "positions_angstrom": [[-1.564, -9.929, 5.5], [-3.127, -7.221, 5.5], [-0.0, -7.221, 5.5], [-1.564, -4.513, 5.5], [-4.69, -9.929, 5.5], [-0.0, -1.805, 5.5], [-4.69, -4.513, 5.5], [-3.127, -10.832, 6.696], [-4.69, -8.124, 6.696], [-1.563, -8.124, 6.696], [-3.127, -5.416, 6.696], [0.0, -5.416, 6.696], [-1.563, -2.708, 6.696], [-4.69, -13.54, 6.696], [-3.127, -9.027, 7.938], [-4.69, -6.319, 7.938], [-1.564, -6.319, 7.938], [-3.127, -3.611, 7.938], [0.0, -3.611, 7.938], [0.0, -9.027, 7.938], [-4.69, -11.735, 7.938], [-1.56, -9.931, 10.462], [-3.125, -7.223, 10.459], [0.002, -7.222, 10.461], [-1.562, -4.513, 10.462], [-4.688, -9.931, 10.461], [0.001, -1.808, 10.462], [-4.689, -4.515, 10.461], [-3.124, -10.831, 11.697], [-4.686, -8.132, 11.695], [-1.556, -8.12, 11.694], [-3.13, -5.416, 11.694], [-0.0, -5.417, 11.696], [-1.561, -2.708, 11.704], [-6.248, -5.418, 11.697], [-3.108, -9.02, 12.916], [-4.687, -6.335, 12.917], [-1.572, -6.31, 12.917], [-3.13, -3.612, 12.919], [0.005, -3.615, 12.92], [0.006, -9.02, 12.92], [-4.689, -11.734, 12.911], [-4.745, -20.679, 15.362], [-1.553, -15.346, 15.407], [-4.705, -15.338, 15.397], [-6.243, -18.038, 15.396], [-3.167, -12.72, 15.352], [-6.232, -23.496, 15.393], [-3.027, -18.035, 15.352], [-3.827, -18.266, 18.194], [-6.626, -19.451, 18.112], [-3.254, -15.095, 18.117], [-6.199, -16.293, 18.108], [-2.809, -11.95, 18.192], [-4.117, -21.391, 18.181], [-0.904, -17.042, 18.119], [-4.858, -19.646, 20.747], [-1.508, -15.391, 20.747], [-4.412, -16.551, 20.747], [-7.315, -17.712, 20.747], [-3.965, -13.456, 20.747], [-5.305, -22.741, 20.747], [-1.955, -18.486, 20.747], [-3.742, -18.228, 23.31], [-6.645, -19.388, 23.31], [-3.295, -15.133, 23.31], [-6.198, -16.293, 23.31], [-2.848, -12.038, 23.31], [-4.188, -21.322, 23.31], [-0.838, -17.067, 23.31]]}, "work_of_adhesion_is_capped": "The calculated work to part is larger than the metal's own work of cohesion, so the work of adhesion is the latter. The work to part is the interface's, and a margin of under about 0.1 J/m² doesn't settle which would break first.", "notes_on_the_results": {"warnings": ["The first layer's atoms have moved sideways against one another by 1.1 Å in rms, so that layer has turned or rearranged under the rest of the film, and the results are for that structure. In PET-MAD this placing takes 2.99 J/m² to part, against a median of 2.99 for all 16.", "Relaxed from where they part, the two sides would give 3.19 J/m². The work to part is less, since a side lies lower when it's relaxed as it was first made."]}, "run_times": ["search of a film's placings with PET-MAD (70 atoms): 67 s on 16 vCPUs (AMD EPYC).", "r²SCAN+rVV10 relaxation of a slab, 5 runs (28 to 70 atoms): 39 to 168 s each on 16 vCPUs (AMD EPYC)."]}